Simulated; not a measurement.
{"property": "binding of a point defect to a dislocation", "host": "BP", "host_structure": "zinc-blende", "dislocation": "30° Shockley partial", "burgers_vector": "1/6⟨112⟩, 1.85 Å long", "line": "⟨110⟩", "glide_plane": "{111}", "core": "B core", "form": "glide set, with its core atoms paired along the line", "defect": "B in place of P", "series": ["Substitutes for P, and its vacancy, at the 30° Shockley partial (B core) in BP, by defect", "B in place of P at the dislocations of BP, by dislocation"], "definition": "The defect's energy in the perfect crystal less that at its best place found at the core, each over the same cell without it, so that a positive value means attraction. The defect is defined by the atoms added and removed, and may take any shape. The main value has the Fermi level at the middle of each method's own gap, and on each side the charge that HSE06 makes stable there, among those found. The cores' own bands keep their filling.", "cell": "A periodic cell of 576 atoms, 12.8 Å long along the line, has two straight dislocations of opposite sign, joined by a ribbon of intrinsic stacking fault. Each lies 15 Å from the nearest other, and the cell was strained to cancel its mean stress, except along the line. The two cores are chemically unlike, and can carry opposite charges, which shifts each one's electrostatic potential. One dislocation takes the defect.", "method": "Plane-wave PAW DFT in our DFT code, at 0 K, with no vibrations or spin–orbit coupling. Every run has a cutoff of 330 eV (the middle of its fade, and below the program's default for many elements) and Gaussian smearing of 0.01 eV. r²SCAN relaxed the structures, at its own lattice. The values in HSE06 and a dielectric-dependent r²SCAN hybrid (11.4% exact exchange, which is 1/ε∞ in r²SCAN) are single points on those. Each supercell's energy follows our DFT code's search for lower electronic states, magnetic ones included. The reference is a perfect supercell of 576 atoms with the same length along the line. Forces are under 0.02 eV/Å, at the k-point (¼, ¼, ¼). Charged cells have Kumagai and Oba's correction, with r²SCAN's static permittivity (a mean of 8.8), and the two cells are aligned by the potential at the atoms farthest from the cores. A charge counts only where our own test finds its carriers bound to the defect, and not spread through the cell or along a core. A carrier that only a hybrid's own relaxation would trap is missed.", "search": "At the core the learned potential PET-MAD made 68 relaxations, from unlike sites and from random leaps. At each charge of the main search another learned potential relaxed 48 starts. DFT relaxed 31 structures: the lowest of those and some sites picked for their strain or bonding, and at other charges its own lowest and some with a bond opened, and some for their likeness to the crystal's best. The perfect crystal was searched likewise, with 7 in DFT.", "known_errors": "This kind of calculation missed its small check against measurements. In Si, r²SCAN binds neutral O 44% and neutral B 90% more strongly than measured, and neutral Au 53% more weakly, though measurements average over sites. A weaker check of sites, mostly against images of nitride alloys, passed with 9 of 10: in eight cases in GaN, AlN and diamond (four from one experiment) r²SCAN puts the solute on the observed side of the core, as its size alone would, and in GaN it picks the dislocation that gathers more Al, but not the one that gathers more Mg. Binding energies in other hosts, and the charge levels, are unchecked. In 15 repeats, a cell with 1.8 times the atoms changed r²SCAN's binding by 0.025 eV (3%) on average, and by up to 0.08 eV (20%) for a charged dopant in GaAs. In 5, a longer line changed it by 0.016 eV (1%) on average. In 29 random cases, two searches from different seeds, one twice as wide and neither with exchanges of atoms, gave main values within 0.05 eV in 25. For a vacancy and an interstitial in SiC they differed by 0.6 and 0.7 eV (19 and 66%). In 6 cases the energy at some charge differed by over 0.1 eV, so the other charges and the levels are less sure. On 67 bindings in 14 semiconductors, r²SCAN in VASP differed by 0.024 eV (2%) on average, and at most by 0.18 eV (43%), for Cu in InP. That leaves out five in which VASP ended in another spin state, and those in which it gave no value. In 58 tests of r²SCAN, PBEsol and RPBE on small cells, these settings gave forces within 0.5% of those at 600 eV with the default cores.", "charge": {"at_the_core": 0, "in_the_perfect_crystal": -2}, "binding_energy_eV": {"r²SCAN": 0.45, "dielectric-dependent r²SCAN hybrid": 0.5}, "by_charge": {"+2": {"r²SCAN at the core": "4 B at 1.65–1.84 Å, 0.0 μB, but not stable while the clean core is neutral, so the core itself may hold these carriers", "r²SCAN in the perfect crystal": "leaves holes in a band"}, "+1": {"r²SCAN at the core": "4 B at 1.67–2.24 Å, 1.0 μB, but not stable while the clean core is neutral, so the core itself may hold these carriers", "r²SCAN in the perfect crystal": "not calculated"}, "0": {"r²SCAN at the core": "4 B at 1.66–2.28 Å, 0.0 μB", "r²SCAN in the perfect crystal": "4 B at 1.75–2.43 Å, 0.0 μB", "binding_eV": {"r²SCAN": 0.91, "HSE06": 1.01}}, "−1": {"r²SCAN at the core": "4 B at 1.73–1.94 Å, 1.0 μB", "r²SCAN in the perfect crystal": "4 B at 1.78–2.09 Å, 1.0 μB"}, "−2": {"r²SCAN at the core": "4 B at 1.74–1.81 Å, 0.0 μB", "r²SCAN in the perfect crystal": "4 B at 1.81 Å, 0.0 μB"}}, "charge_levels": {"about": "Transitions between the charges that count, in eV above the perfect crystal's valence edge, so with no shallow, hydrogen-like ones. HSE06 has only the charges that r²SCAN makes stable, or nearly so, in or near its gap, at the core or in the crystal. The core's are given only within the window in which the clean core stays neutral, as judged by the clean array's bands and by opening a bond to trap two carriers.", "r²SCAN": {"crystal's_gap": 1.42, "in_the_perfect_crystal": {"0/−1": 0.27, "−1/−2": 0.68}, "window": [0.15, 1.15], "at_the_core": {"0/−2": 1.03}, "binding_eV_with_the_Fermi_level_at_the_window's_ends": [0.91]}, "HSE06": {"crystal's_gap": 1.96, "in_the_perfect_crystal": {"−1/−2": 0.95}, "window": [0.16, 1.69], "at_the_core": {"0/−2": 1.35}, "binding_eV_with_the_Fermi_level_at_the_window's_ends": [1.01]}}, "by_place": {"about": "r²SCAN's binding at each unlike place that it relaxed, with the charge 0 there and in the perfect crystal.", "columns": ["x from the core's middle (Å)", "y", "the clean site's volume (% over the crystal's)", "nearest atoms", "binding (eV)"], "rows": [[1.6, -0.3, 0.6, "4 B at 1.66–2.28 Å", 0.91], [-1.4, -0.3, -0.5, "4 B at 1.66–2.25 Å", 0.81], [0.1, 2.5, -0.1, "4 B at 1.65–1.83 Å", 0.61], [2.0, -0.3, 11.2, "3 B at 1.72–1.85 Å", 0.5], [-2.8, 2.3, -0.9, "4 B at 1.73–2.25 Å", 0.25], [0.1, 2.8, -0.1, "4 B at 1.72–2.52 Å", 0.24], [-0.8, 5.0, -3.7, "4 B at 1.71–2.12 Å", 0.23], [-0.6, 5.0, -3.7, "4 B at 1.71–2.45 Å", 0.16], [6.6, 7.9, 0.0, "4 B at 1.76–2.29 Å", 0.02, "between the dislocations"], [-0.3, -2.9, 5.3, "4 B at 1.79–2.02 Å", -0.21]]}, "structures_in_r²SCAN": {"about": "Of the main states. Atoms are given in Å from the guest, with z along the line, and at the core y normal to {111}. The crystal's nearest neighbours are 1.96 Å apart. A Löwdin charge depends on its basis, and suits only a comparison of the two places.", "clean_core": {"period_ang": 6.42, "in_6.42_ang_of_line": {"rings_of_3_4_5_or_7_atoms": {"5": 3}, "atoms_without_their_four_usual_neighbours": {"B bonded to 1 B and 3 P": 2}}, "shortest_and_longest_bonds_ang": {"B–P": [1.9, 2.07], "B–B": [1.89, 1.89]}, "least_and_greatest_bond_angle_deg": [88, 128]}, "at_the_core": {"ang_from_the_core's_middle": 1.7, "side": "level with its middle", "clean_site's_Voronoi_volume_percent_over_the_crystal's": 0.6, "clean_site's_neighbours": {"B": 4}, "nearest_atoms": "4 B at 1.66–2.28 Å", "ang_off_its_site": 0.4, "host_atoms_that_moved_over_0.3_bonds": 1, "moment_added_to_the_cell_muB": 0.0, "atoms": ["B 0.00 0.00 0.00", "B -1.22 0.86 0.73", "B 1.05 0.71 -1.19", "B -0.10 -1.77 -0.02", "B 0.79 0.84 1.97", "B -1.44 0.91 -2.34", "P 0.16 0.07 -2.90", "P 0.80 -2.48 1.62", "P 0.84 -2.56 -1.55", "P 1.20 2.71 -1.06", "P 2.87 0.07 -1.32", "P -1.98 -2.49 -0.23", "P -1.45 2.77 0.73", "P -3.02 0.11 1.10", "P 2.70 0.10 1.86", "B 0.33 3.47 0.56"]}, "in_the_perfect_crystal": {"nearest_atoms": "4 B at 1.81 Å", "ang_off_its_site": 0.0, "host_atoms_that_moved_over_0.3_bonds": 0, "Lowdin_charge_e": -0.3, "moment_added_to_the_cell_muB": 0.0, "charge_correction_eV": 0.41, "atoms": ["B 0.00 0.00 0.00", "B -0.85 0.60 1.48", "B -0.85 0.60 -1.48", "B 1.71 0.60 0.00", "B 0.00 -1.81 0.00", "P -1.81 -2.58 0.00", "P 1.83 2.57 0.00", "P 0.91 -2.58 -1.57", "P -2.73 0.01 -1.59", "P 2.74 0.01 -1.57", "P -2.73 0.01 1.59", "P 2.74 0.01 1.57", "P -0.92 2.57 -1.59", "P 0.91 -2.58 1.57", "P -0.92 2.57 1.59", "P -0.01 0.01 -3.16", "P -0.01 0.01 3.16"]}}, "run_times": ["r²SCAN relaxation of the host alone in the dipole's cell, with a search for lower electronic states, in our DFT code (576 atoms): 23 s on one H100.", "a search of a defect's sites and shapes, with the learned potential PET-MAD, 2 runs (576 atoms): 264 to 487 s each on 16 vCPUs (AMD EPYC 9755).", "r²SCAN relaxation of the defect in the dipole's cell, with a search for lower electronic states, in our DFT code, 31 runs (576 atoms): 19 to 63 s each on one H100.", "relaxations with a learned potential, and not DFT, 9 runs (576 atoms): 2 to 12 s each on one shared H100.", "r²SCAN relaxation of the host after the guest has left, in the dipole's cell, with a search for lower electronic states, in our DFT code, 3 runs (576 atoms): 20 to 21 s each on one H100.", "HSE06 single point of the defect in the dipole's cell, with a search for lower electronic states, in our DFT code, 5 runs (576 atoms): 32 to 105 s each on one H100.", "HSE06 single point of the host alone in the dipole's cell, with a search for lower electronic states, in our DFT code (576 atoms): 33 s on one H100.", "r²SCAN relaxation of carriers that the clean core traps, in the dipole's cell, with a search for lower electronic states, in our DFT code, 2 runs (576 atoms): 23 to 29 s each on one H100.", "dielectric-dependent r²SCAN hybrid single point of the defect in the dipole's cell, with a search for lower electronic states, in our DFT code (576 atoms): 45 s on one H100.", "dielectric-dependent r²SCAN hybrid single point of the host alone in the dipole's cell, with a search for lower electronic states, in our DFT code (576 atoms): 44 s on one H100.", "r²SCAN relaxation of the host alone in the perfect supercell, with a search for lower electronic states, in our DFT code (576 atoms): 20 s on one H100.", "r²SCAN relaxation of the defect in the perfect supercell, with a search for lower electronic states, in our DFT code, 7 runs (576 atoms): 18 to 31 s each on one H100.", "HSE06 single point of the defect in the perfect supercell, with a search for lower electronic states, in our DFT code, 3 runs (576 atoms): 32 s each on one H100.", "HSE06 single point of the host alone in the perfect supercell, with a search for lower electronic states, in our DFT code (576 atoms): 32 s on one H100.", "dielectric-dependent r²SCAN hybrid single point of the defect in the perfect supercell, with a search for lower electronic states, in our DFT code (576 atoms): 39 s on one H100.", "dielectric-dependent r²SCAN hybrid single point of the host alone in the perfect supercell, with a search for lower electronic states, in our DFT code (576 atoms): 41 s on one H100."]}